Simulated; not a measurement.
{"formula": "LaPdSn", "space_group": "Pnma", "property": "optical response and colour of a metal", "method": {"name": "r²SCAN", "program": "dft", "known_error": "In our tests on 21 metals, its reflectance near 633 nm missed the measured one by 4 percentage points in the median, but by 19 to 28 in copper, TiN and AuAl₂, and in an earlier test by 38 in VN."}, "notes": ["The spectrum is that of independent particles, without local fields or spin–orbit coupling. The free electrons' damping isn't calculated, but taken as 0.1 eV. The transitions between bands are smeared by 0.1 eV, and their lifetimes, which would smooth peaks and dips, are left out.", "A reflectance is a flat surface's at normal incidence, and the colour is that of its mirror reflection in daylight. They and ε are means over polarisations. The film is free-standing and has that mean ε, and the sunlight is AM1.5G. The sphere is far smaller than the wavelength, and a value for a range is a mean over photon energy. The dip is the lowest clear local minimum from 390 to 750 nm, and its place is only rough.", "r²SCAN misplaces the f levels of La, so the transitions from or to them are unreliable.", "The lowest plasmon is taken as the first energy at which ε₁ rises through zero with an ε₂ under 2, or under 5 if that zero is sharp. The strongest peak of energy loss can lie far higher. Over 8 eV ε₁ often grazes zero, so the plasmon can be many eV wide, and another zero could have counted. Its energy hasn't been tested against measurement.", "The remaining notes are on the crystal's structure and ground state.", "A real form can lie above another if it is made at high pressure or temperature. DFT can also misrank two forms, as r²SCAN puts rutile above anatase, and hcp Co above bcc."], "values": {"unscreened_plasma_energy_of_free_electrons_eV": 2.82, "least_unscreened_plasma_energy_over_polarisations_eV": 2.64, "polarisation_of_plasmon_and_onset": "along b", "lowest_plasmon_eV": 12.45, "interband_onset_eV": null, "reflectance_percent": {"450 nm": 44, "550 nm": 48, "633 nm": 43, "650 nm": 43}, "permittivity_at_633_nm": {"ε1": 5.5, "ε2": 14}, "dip_in_reflectance": {"wavelength_nm": 650, "reflectance_percent": 43}, "interband_ε2": {"0.5 eV": 35, "0.75 eV": 21, "1 eV": 20, "1.25 eV": 22, "1.5 eV": 17, "2 eV": 14, "3 eV": 9.7, "5 eV": 9.4}, "colour_CIELAB": {"L*": 74, "a*": -4, "b*": 3, "C*": 5}, "sunlight_absorbed_by_an_opaque_piece_percent": 50, "daylight_through_a_10_nm_film_percent": 28, "width_of_hyperbolic_range_eV": 0.0, "absorption_of_a_small_sphere_in_water_um2_per_um3": {"400 to 700 nm": 17, "700 to 1350 nm": 7.2}, "mean_interband_ε2_from_800_to_2500_nm": 22}, "structure": {"cell": {"a": 7.71, "b": 4.776, "c": 8.008}, "sites": [["La", "4c", 0.0157, 0.25, 0.2013], ["Pd", "4c", 0.3026, 0.25, 0.9159], ["Sn", "4c", 0.1861, 0.25, 0.5879]], "relaxed_in": "r²SCAN", "starting_structure": "a calculated one from the Materials Project"}, "ground_state": {"method": "r²SCAN", "program": "dft", "energy_above_hull_meV_per_atom": 14, "magnetic_order": "none"}, "notes_on_the_results": {"notes": ["The free electrons' plasma energy is 2.82 eV (2.6 along a, 3.1 along b and 2.7 along c). The plasmon is given for light polarised along b, where the crystal conducts best. That polarisation's ε₁ first rises through zero at 0.90 eV, but with an ε₂ of 19 that is too damped to count as a plasmon. The lowest zero that is sharp, or has little loss, is the plasmon at 12.45 eV.", "Up to 8 eV, the mean ε₂ of the transitions between bands has a local peak of 17 at 2.2 eV. For light polarised along b, the ε₂ of the transitions between bands is already over 1 at 0.3 eV, the lowest energy that is looked at, so no onset is given. A clear window, in which it stays under 1 just above the plasmon, is looked for only where the plasmon lies under 5 eV.", "At 633 nm, depending on the polarisation, it reflects 44% along a, 40% along b and 47% along c, a contrast of 8 points by the unrounded values.", "The absorption of a small sphere of it in water has no strong, clear peak between 0.5 and 5 eV, but rises to 55 μm² per μm³ by 5 eV. The sphere's plasmon needs ε₁ near −3.5 and a small ε₂.", "From 2.34 eV to 3.10 eV, ε₁ is negative for one polarisation and positive for another, and that is the widest of several such stretches. But to count as hyperbolic it has to be larger in size than ε₂ in both, and no such range is 0.05 eV wide. Within that stretch it comes nearest at 2.56 eV, where ε is 1.2 + 11i along a, 2.5 + 13i along b and −3.0 + 15i along c.", "The remaining notes are on the crystal's structure and ground state.", "The crystal lies 14 meV per atom above another structure of this formula, one from the Materials Project in space group P-62m."]}, "run_times": {"this_property": ["r²SCAN single point with independent-particle optics (12 atoms, 192 k-points, 150 empty bands): 94 min on 4 vCPUs (AMD EPYC)."]}}